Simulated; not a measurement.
{"material": "amorphous SiO₂/largely crystalline HfO₂ with an oxide layer of 50% Nb and 50% P", "family": "dipole layers between amorphous silica and largely crystalline hafnia", "design": {"dopant": "P", "codopant": "Nb", "share": 50}, "added_cations_1e14_per_cm2": {"Nb": 3.63, "P": 3.63}, "method": "Learned potentials made this structure. NEP89 quenched the two films, and PET-MAD relaxed them, and then, with every mass set to 25 u, melted the middle of the stack at 5000 K, held it at 3200 K for 4.5 ps, cooled it to 1400 K in 9 ps and then to 100 K, and relaxed it. r²SCAN at 500 eV (PAW, Γ point, dipole correction) then relaxed it for up to 12 steps, towards 0.12 eV/Å. Atoms tagged 0 stayed where the potentials put them, and those tagged 2 moved as one body. The undoped stacks' and crystalline oxides' values were calculated beforehand in the DFT code, with the same PAW files. A threshold shift is the vacuum step of a blank, which is the same stack with a layer of HfO₂, less this stack's. In trials with P alone, no chain of bonds joined the silica to the hafnia in 3 of 16 cells. The shift of such a cell is that of two separate faces with the oxide between them, and not of a bonded gate stack.", "check_against_measurements": "This method missed its check: for six elements, differences between mean shifts were 0.32 V off, where 0.25 was allowed and predicting no change gives 0.44. That supports a large change's direction, and not its size. The other quantities are unchecked. No measured shift was compared for Nb. No measured shift was compared for P.", "limits": "There is no silicon channel, gate metal or fixed charge, and the layer was put at the interface by hand. The potentials have no explicit long-range electrostatics. PET-MAD's energies favour large dipoles more than r²SCAN's do, so it probably exaggerates differences between layers. The slab's free faces can set its gap. The melt's height is fixed by an assumed volume for each oxide, which the added thickness mostly repeats.", "note": "This is one small glass. Its step scatters from glass to glass by 0.6 to 1.2 V, depending on the layer, so only the mean of many is a prediction. A state's shares are as the DFT code divides it among the atoms, and another division would give other shares.", "zero_of_the_shifts": "The blank only adds HfO₂ to HfO₂, which should shift nothing, yet its vacuum step lies 0.26 ± 0.05 V from that of the stack with no layer, for an unknown cause. So the zero of these shifts is unsure by about that much, and those from the blank were mostly more negative than the measured ones.", "threshold_shift_of_all_cells_V": {"mean": -0.368, "standard_error": 0.099, "cells": 125, "mean_from_the_stack_with_no_layer": -0.098}, "r2SCAN": {"vacuum_step_hafnia_less_silica_eV": -0.656, "slab_gap_eV": 3.377, "highest_filled_state_shares": {"Si": 0.0, "O": 0.94, "Hf": 0.06, "Nb": 0.0, "P": 0.0}, "lowest_empty_state_shares": {"Si": 0.0, "O": 0.3, "Hf": 0.05, "Nb": 0.65, "P": 0.01}, "threshold_shift_V": -1.261, "largest_force_left_eV_per_angstrom": 0.082, "dopants": {"Nb": {"effective_coordination_number": 4.32, "oxygen_bond_angstrom": 1.901, "share_of_its_oxygens_on_Si": 0.0, "share_of_its_oxygens_on_Hf": 0.53}, "P": {"effective_coordination_number": 3.95, "oxygen_bond_angstrom": 1.537, "share_of_its_oxygens_on_Si": 0.12, "share_of_its_oxygens_on_Hf": 0.62}}, "Si_O_Si_bridges": 47, "oxygens_on_one_Si": 2, "O_O_bonds": 0}, "structure_from_the_learned_potentials": {"cell_angstrom": [10.5, 10.5, 30.0], "elements": "Si Si O O Si O Si O O O O O Si O O O Si O O O O Si O O Si O O O O O Si O O O O O O Si O O Si O O O Si O O O O O O Si O Si O O O Si O Si Si O Si Si Si Si Si O Si O Si O O O O Hf O Hf O O Hf O O Hf Hf Hf O Hf Hf O Hf O O O O O O O O Hf Hf O O O Hf Hf O Hf O O O O O Hf O O Hf Hf O O O Hf O O O O O Hf O O O Hf Hf O O O O Hf Hf Hf O O O O O O Nb O O O O O O P O P O Nb O P Nb O Nb O O O O O O O P O", "tags": "1110110010101001010011110011100110001110111001110010000001111010000001102221222211111211211112222121222122122211211222111121112111222122112121211111111111111111111111111111", "positions_angstrom": [[9.806, 7.474, 11.591], [9.964, 4.613, 11.284], [9.534, 7.598, 9.988], [8.092, 8.083, 7.716], [0.205, 2.865, 9.024], [8.38, 7.664, 12.354], [3.524, 4.917, 7.741], [3.116, 3.634, 6.797], [1.707, 9.756, 10.325], [4.098, 6.416, 5.249], [4.172, 3.206, 11.33], [0.769, 2.7, 5.82], [1.242, 9.875, 11.888], [2.774, 8.664, 6.219], [2.64, 6.227, 7.382], [7.664, 1.434, 9.644], [5.498, 5.743, 5.882], [0.22, 4.274, 9.866], [1.29, 6.825, 5.294], [4.812, 10.078, 5.813], [3.911, 8.421, 10.433], [4.469, 4.585, 10.527], [10.496, 6.026, 11.879], [3.758, 0.567, 10.754], [6.309, 0.128, 6.008], [5.06, 5.32, 7.388], [5.678, 8.085, 12.371], [4.305, 5.926, 11.385], [3.418, 4.614, 9.304], [6.863, 2.955, 7.451], [2.055, 2.389, 6.776], [5.18, 2.022, 9.219], [3.285, 7.474, 13.0], [10.346, 6.828, 7.635], [1.585, 2.335, 8.335], [8.13, 5.674, 8.729], [0.677, 0.819, 12.324], [7.411, 0.735, 11.094], [6.04, 1.357, 11.676], [6.619, 6.899, 5.826], [10.062, 1.788, 11.704], [10.277, 1.751, 10.098], [6.812, 6.992, 10.417], [3.594, 10.123, 8.248], [2.75, 7.057, 5.988], [8.348, 4.802, 11.132], [6.012, 4.531, 10.017], [7.293, 9.624, 10.945], [6.418, 1.572, 5.248], [9.166, 7.465, 5.394], [7.458, 3.6, 16.724], [3.431, 10.082, 6.642], [10.021, 4.987, 5.883], [7.791, 7.989, 6.108], [2.642, 0.963, 6.278], [6.151, 4.342, 5.274], [6.517, 0.387, 7.593], [4.309, 7.495, 11.725], [0.22, 8.666, 12.122], [3.269, 9.822, 9.842], [4.77, 1.804, 10.781], [9.66, 3.036, 7.804], [7.3, 5.474, 10.092], [9.029, 7.041, 8.555], [10.364, 6.546, 6.024], [6.956, 3.012, 5.818], [6.589, 1.735, 8.478], [8.534, 3.008, 5.421], [9.867, 3.431, 6.229], [10.208, 3.317, 12.237], [7.061, 8.138, 11.543], [7.341, 9.453, 5.555], [5.984, 7.437, 24.746], [8.376, 9.186, 22.738], [3.176, 0.436, 24.693], [5.415, 3.923, 19.393], [5.655, 2.187, 22.934], [9.793, 0.433, 23.224], [5.983, 0.437, 24.746], [3.127, 9.188, 22.736], [7.824, 6.21, 17.13], [7.077, 4.073, 20.703], [1.282, 4.847, 20.223], [3.027, 5.734, 20.689], [8.026, 1.63, 17.112], [7.128, 9.186, 24.323], [4.298, 4.103, 21.045], [8.082, 2.116, 20.601], [4.542, 7.437, 23.219], [3.765, 7.748, 17.372], [0.394, 0.486, 19.338], [1.263, 1.486, 17.773], [9.706, 9.288, 19.315], [5.655, 5.686, 22.934], [3.126, 2.188, 22.736], [0.734, 0.433, 24.749], [3.126, 5.69, 22.737], [4.329, 0.372, 21.08], [8.424, 3.938, 24.698], [8.026, 5.904, 20.505], [1.879, 5.684, 24.324], [5.983, 3.938, 24.747], [0.404, 9.185, 22.936], [6.503, 7.978, 17.145], [7.129, 5.686, 24.324], [1.879, 2.184, 24.324], [9.615, 3.847, 20.862], [7.128, 2.186, 24.324], [0.734, 3.935, 24.752], [3.174, 3.936, 24.692], [4.321, 7.346, 21.02], [9.5, 7.396, 21.033], [8.376, 2.188, 22.739], [3.146, 9.184, 20.701], [6.682, 2.24, 19.09], [3.176, 7.437, 24.695], [9.792, 7.434, 23.224], [4.543, 3.938, 23.22], [1.857, 7.471, 20.298], [7.274, 9.776, 18.634], [9.484, 0.532, 21.11], [0.247, 7.577, 19.114], [0.404, 5.684, 22.937], [10.434, 3.793, 18.462], [6.609, 5.653, 18.712], [1.212, 3.878, 15.869], [0.403, 2.185, 22.939], [5.416, 0.56, 19.433], [9.07, 1.563, 18.828], [7.975, 10.143, 16.312], [0.736, 7.434, 24.749], [1.88, 9.183, 24.323], [9.792, 3.934, 23.225], [3.646, 0.102, 17.174], [8.425, 7.437, 24.698], [8.425, 0.435, 24.696], [9.176, 6.047, 18.817], [8.212, 9.272, 20.645], [4.543, 0.438, 23.221], [5.177, 7.322, 18.84], [5.654, 9.187, 22.933], [6.94, 0.414, 20.845], [8.376, 5.688, 22.739], [4.098, 5.627, 19.018], [1.373, 9.145, 18.111], [6.343, 5.534, 15.797], [2.679, 9.063, 16.688], [8.835, 8.043, 17.275], [9.306, 5.536, 16.003], [6.012, 1.14, 16.842], [2.974, 2.078, 15.506], [2.416, 9.703, 12.998], [1.895, 8.016, 14.997], [6.094, 4.054, 16.084], [4.212, 2.148, 18.749], [0.381, 3.662, 19.94], [3.964, 9.217, 14.873], [1.045, 1.667, 15.999], [1.618, 10.306, 20.629], [7.662, 9.056, 17.306], [0.283, 4.957, 16.942], [1.327, 10.44, 15.594], [4.329, 1.925, 16.75], [1.123, 6.447, 17.602], [8.624, 1.151, 12.059], [0.992, 2.333, 20.201], [5.028, 3.897, 17.248], [5.522, 3.099, 15.077], [6.962, 7.621, 20.282], [4.62, 9.212, 19.242], [2.897, 8.604, 14.004], [9.624, 1.907, 15.96]]}, "structure_after_r2SCAN": {"cell_angstrom": [10.5, 10.5, 30.0], "elements": "Si Si O O Si O Si O O O O O Si O O O Si O O O O Si O O Si O O O O O Si O O O O O O Si O O Si O O O Si O O O O O O Si O Si O O O Si O Si Si O Si Si Si Si Si O Si O Si O O O O Hf O Hf O O Hf O O Hf Hf Hf O Hf Hf O Hf O O O O O O O O Hf Hf O O O Hf Hf O Hf O O O O O Hf O O Hf Hf O O O Hf O O O O O Hf O O O Hf Hf O O O O Hf Hf Hf O O O O O O Nb O O O O O O P O P O Nb O P Nb O Nb O O O O O O O P O", "tags": "1110110010101001010011110011100110001110111001110010000001111010000001102221222211111211211112222121222122122211211222111121112111222122112121211111111111111111111111111111", "positions_angstrom": [[9.831, 7.466, 11.594], [9.965, 4.602, 11.284], [9.544, 7.59, 9.99], [8.092, 8.083, 7.716], [0.204, 2.865, 9.024], [8.412, 7.686, 12.362], [3.524, 4.917, 7.741], [3.116, 3.634, 6.797], [1.684, 9.76, 10.264], [4.098, 6.416, 5.249], [4.164, 3.236, 11.336], [0.769, 2.7, 5.82], [1.246, 9.881, 11.835], [2.774, 8.664, 6.219], [2.64, 6.227, 7.382], [7.651, 1.432, 9.648], [5.498, 5.743, 5.882], [0.227, 4.272, 9.868], [1.29, 6.825, 5.294], [4.812, 10.078, 5.813], [3.926, 8.474, 10.468], [4.447, 4.624, 10.544], [10.495, 6.009, 11.885], [3.698, 0.628, 10.709], [6.309, 0.128, 6.008], [5.06, 5.32, 7.388], [5.71, 8.074, 12.388], [4.251, 5.972, 11.391], [3.41, 4.628, 9.306], [6.863, 2.955, 7.451], [2.055, 2.389, 6.776], [5.183, 2.045, 9.214], [3.328, 7.576, 13.072], [10.346, 6.828, 7.635], [1.585, 2.335, 8.335], [8.13, 5.674, 8.729], [0.636, 0.794, 12.285], [7.381, 0.738, 11.098], [6.0, 1.345, 11.665], [6.619, 6.899, 5.826], [10.032, 1.782, 11.693], [10.249, 1.754, 10.087], [6.843, 7.004, 10.427], [3.594, 10.123, 8.248], [2.75, 7.057, 5.988], [8.35, 4.783, 11.12], [5.99, 4.572, 10.036], [7.293, 9.628, 10.946], [6.418, 1.572, 5.248], [9.166, 7.465, 5.394], [7.719, 4.138, 16.694], [3.431, 10.082, 6.642], [10.021, 4.987, 5.883], [7.791, 7.989, 6.108], [2.642, 0.963, 6.278], [6.151, 4.342, 5.274], [6.517, 0.387, 7.593], [4.313, 7.536, 11.761], [0.29, 8.629, 12.115], [3.258, 9.843, 9.836], [4.745, 1.832, 10.77], [9.66, 3.036, 7.804], [7.301, 5.48, 10.096], [9.029, 7.041, 8.555], [10.364, 6.546, 6.024], [6.956, 3.012, 5.818], [6.589, 1.735, 8.478], [8.534, 3.008, 5.421], [9.867, 3.431, 6.229], [10.207, 3.304, 12.235], [7.085, 8.144, 11.556], [7.341, 9.453, 5.555], [6.244, 8.073, 24.662], [8.637, 9.822, 22.654], [3.437, 1.072, 24.609], [5.655, 4.547, 19.322], [5.915, 2.823, 22.851], [10.054, 1.069, 23.14], [6.244, 1.073, 24.662], [3.387, 9.824, 22.652], [8.064, 6.827, 17.046], [7.324, 4.716, 20.635], [1.524, 5.478, 20.137], [3.276, 6.363, 20.61], [8.25, 2.161, 17.072], [7.388, 9.822, 24.239], [4.546, 4.735, 20.972], [8.331, 2.745, 20.536], [4.802, 8.073, 23.135], [3.988, 8.346, 17.324], [0.636, 1.105, 19.269], [1.496, 2.048, 17.668], [9.974, 9.89, 19.231], [5.915, 6.322, 22.85], [3.386, 2.824, 22.653], [0.995, 1.069, 24.665], [3.386, 6.326, 22.653], [4.602, 0.998, 20.994], [8.685, 4.574, 24.614], [8.288, 6.526, 20.417], [2.14, 6.32, 24.24], [6.244, 4.574, 24.664], [0.665, 9.821, 22.852], [6.732, 8.585, 17.066], [7.389, 6.322, 24.24], [2.14, 2.82, 24.24], [9.863, 4.486, 20.766], [7.389, 2.822, 24.24], [0.994, 4.571, 24.668], [3.435, 4.572, 24.608], [4.589, 7.973, 20.921], [9.772, 8.0, 20.942], [8.636, 2.824, 22.656], [3.436, 9.826, 20.622], [6.923, 2.883, 19.054], [3.436, 8.073, 24.611], [10.052, 8.07, 23.14], [4.803, 4.574, 23.136], [2.137, 8.103, 20.198], [7.584, 10.42, 18.5], [9.752, 1.157, 21.026], [0.523, 8.173, 19.031], [0.664, 6.321, 22.853], [10.681, 4.403, 18.37], [6.85, 6.27, 18.629], [1.361, 4.45, 15.732], [0.664, 2.821, 22.855], [5.692, 1.182, 19.328], [9.313, 2.184, 18.762], [8.137, 10.72, 16.134], [0.996, 8.07, 24.665], [2.141, 9.819, 24.239], [10.052, 4.57, 23.141], [3.866, 0.66, 16.981], [8.685, 8.073, 24.615], [8.686, 1.071, 24.613], [9.413, 6.665, 18.701], [8.479, 9.893, 20.558], [4.804, 1.074, 23.137], [5.411, 7.937, 18.763], [5.915, 9.823, 22.849], [7.215, 1.023, 20.741], [8.636, 6.325, 22.655], [4.336, 6.234, 18.939], [1.597, 9.719, 17.986], [6.615, 6.053, 15.697], [2.885, 9.621, 16.582], [9.073, 8.665, 17.136], [9.52, 6.145, 15.904], [6.219, 1.68, 16.938], [3.19, 2.74, 15.468], [2.5, 9.802, 12.856], [1.988, 8.424, 15.021], [6.367, 4.59, 16.041], [4.423, 2.744, 18.668], [0.628, 4.292, 19.844], [4.122, 9.499, 14.702], [1.263, 2.248, 15.894], [1.892, 10.911, 20.51], [7.892, 9.66, 17.174], [0.5, 5.555, 16.837], [1.599, 11.039, 15.441], [4.552, 2.506, 16.686], [1.377, 7.008, 17.533], [8.588, 1.173, 12.061], [1.235, 2.964, 20.116], [5.282, 4.49, 17.178], [5.806, 3.58, 15.072], [7.234, 8.252, 20.192], [4.894, 9.847, 19.135], [3.003, 8.823, 13.963], [9.837, 2.422, 15.908]]}, "run_times": ["melt and quench of 2 cells with the learned potential PET-MAD, 64 runs (172 atoms): 2,159 to 6,848 s each on 4 vCPUs (AMD EPYC, Intel Xeon).", "r²SCAN relaxation, 127 runs (172 atoms): 137 to 785 s each on 16 vCPUs (AMD EPYC, Intel Xeon).", "HSE06 single point, 4 runs (172 atoms): 536 to 922 s each on 16 vCPUs (AMD EPYC, Intel Xeon)."]}